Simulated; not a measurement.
{"formula": "Zn2Al5", "space_group": "C2/c", "property": "relaxed structure and formation energy", "method": {"name": "r²SCAN", "program": "dft", "known_error": "On alloys and other crystals with few anions or none in our tests, it missed measured formation enthalpies by 0.05 eV per atom and volumes by 1.5% on average. Its competing phases and elements may have used any of our builds. Put on one zero, their energies agreed within 0.13 meV per atom in nine of ten, but about one magnetic run in fifty ended in another state."}, "notes": ["A learned potential took the relaxation's first steps, and DFT finished it. No distortion of lower symmetry was looked for, except any that an order of spins or orbitals brings, so the crystal may be unstable against one.", "The hull is built from a list of measured and predicted phases of these elements, in the same method. Most of those were relaxed by a learned potential and then loosely by DFT, which in a few left the potential's cell as it was.", "The states at the Fermi level are averaged over about 0.1 eV.", "A label such as Al1 counts that element's sites, in the structure's order.", "The formation energy is relative to hcp Zn and fcc Al.", "Our list of phases has no other structure of this formula, so none was compared."], "values": {"formation_energy_eV_per_atom": 0.081, "energy_above_hull_meV_per_atom": 81, "cohesive_energy_eV_per_atom": 2.91, "band_gap_eV": 0.0, "states_at_fermi_level_per_eV_per_atom": 0.36, "unenhanced_sommerfeld_coefficient_mJ_per_K2_per_mol_of_atoms": 0.85, "density_g_per_cm3": 3.95, "volume_Å3_per_atom": 15.95, "magnetic_order": "none", "dimensions_of_bonding": 3, "is_polar": false, "nearest_neighbours_Å": {"Zn–Al": 2.71}, "neighbours": {"Zn": "8 Al at 2.71 to 2.85 Å and 2 Zn at 2.72 and 2.79 Å", "Al1": "4 Zn (2 at 2.75 and 2 at 2.77 Å) and 6 Al (4 at 2.75 and 2 at 2.77 Å)", "Al2": "3 Zn (2 at 2.71 and 1 at 2.79 Å) and 7 Al at 2.75 to 2.86 Å", "Al3": "3 Zn (1 at 2.74, 1 at 2.76 and 1 at 2.85 Å) and 7 Al at 2.75 to 2.86 Å"}, "lowest_mixture_of_other_formulas": [{"formula": "Al", "share_of_atoms": 0.714}, {"formula": "Zn", "share_of_atoms": 0.286}], "energy_above_that_mixture_meV_per_atom": 81}, "structure": {"cell": {"a": 11.098, "b": 4.766, "c": 8.456, "beta": 92.82}, "sites": [["Zn", "8f", 0.0698, 0.1227, 0.3916], ["Al", "4e", 0, 0.6192, 0.25], ["Al", "8f", 0.1396, 0.3679, 0.0309], ["Al", "8f", 0.2154, 0.1351, 0.6793]], "relaxed_in": "r²SCAN", "before_relaxation": {"source": "a calculated one from the Alexandria database", "space_group": "C2/c", "cell": {"a": 11.498, "b": 4.787, "c": 8.436, "beta": 91.97}, "sites": [["Zn", "8f", 0.0704, 0.1315, 0.3917], ["Al", "4e", 0, 0.6289, 0.25], ["Al", "8f", 0.14, 0.3621, 0.0315], ["Al", "8f", 0.2151, 0.1417, 0.6791]]}}, "notes_on_the_results": {"notes": ["No moments survive from a start with parallel spins."]}, "run_times": {"relaxation_and_ground_state": ["The learned potential PET-MAD, first guess at the structure, which DFT may not use (14 atoms): 14 s on 4 vCPUs (AMD EPYC).", "r²SCAN single point, 2 runs (14 atoms): 11 s (48 k-points, spin-polarised) and 14 s (160 k-points, light settings) on 4 vCPUs (AMD EPYC).", "r²SCAN single point, 2 runs (14 atoms): 8 s (160 k-points, spin-polarised, light settings) and 10 s (432 k-points) on 16 vCPUs (AMD EPYC).", "r²SCAN relaxation, 2 runs (14 atoms): 17 s (200 k-points, 13 steps) and 21 s (432 k-points, 8 steps) on 16 vCPUs (AMD EPYC).", "r²SCAN single point with band energies (14 atoms, 225 k-points, bands at 264 k-points): 13 s on 16 vCPUs (AMD EPYC).", "Together these used 21 vCPU-minutes."]}}